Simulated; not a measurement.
{"formula": "TbTc2", "space_group": "P6_3/mmc", "property": "surface energy and work function", "of": {"face": "(1 0 -1 1)", "termination": "half a plane of Tc, with TbTc at 0.40 Å beneath it as cut"}, "method": {"name": "r²SCAN on a slab", "program": "our DFT code", "known_error": "In our r²SCAN tests, work functions were 0.2 eV too low on average and up to 0.7 (37 faces of 16 crystals), and five elements' mean surface energies within 21% of measurement; compounds' are untested."}, "notes": ["The surface stress is rough: in our test on one face of a metal, it went from 0.8 to 1.9 N/m with the mesh and the thickness.", "The cut leaves half of one plane on each side, and a face that ends in a whole plane can have very different values.", "The slab is bare and stoichiometric. A learned potential (PET-OMat) chose its cut and starting positions, from which r²SCAN relaxed it, with its middle held. A reconstruction may have been missed, and no other thickness was tried.", "The remaining notes are on the crystal's structure and ground state.", "Tb is calculated as trivalent, with its 4f electrons held in the core, so their moment and levels are left out. Its PAW file is pslibrary's, regenerated with an added f projector that was set by agreement with VASP."], "structure": {"cell": {"a": 5.362, "c": 8.831}, "sites": [["Tb", "4f", "1/3", "2/3", 0.0625], ["Tc", "2a", 0, 0, 0], ["Tc", "6h", 0.829, 0.658, 0.25]], "relaxed_in": "r²SCAN", "starting_structure": "a calculated one from the Materials Project", "slab": {"atoms": 72, "thickness_A": 12.3, "surface_cell": {"a": 10.33, "b": 10.72, "gamma": 105.0}}}, "values": {"surface_energy_J_per_m2": 1.98, "work_function_eV": 2.97, "tensile_surface_stress_averaged_over_directions_N_per_m": 2.7, "outer_atoms_move_out_from_slab_middle_A": {"Tc": -0.21}}, "ground_state": {"method": "r²SCAN", "program": "our DFT code", "energy_above_hull_meV_per_atom": 0, "magnetic_order_without_4f_moments": "none"}, "notes_on_the_results": {"notes": ["The cut breaks 31.8 Tb–Tc (3.14 to 3.15 Å), 16.8 Tc–Tc (2.72 to 2.75 Å) and 9.3 Tb–Tb (3.29 to 3.31 Å) bonds per nm², for the two new faces together.", "Another cut of this face gives 2.0 J/m², as the mean of its two sides."]}, "run_times": {"this_property": ["The learned potential PET-OMat, first guess at the structure, which DFT may not use (12 atoms): 9 s on 4 vCPUs (AMD EPYC).", "The learned potential PET-OMat, screening and relaxations of candidate slabs, 3 runs (at most 112 atoms): from 80 s (1 face) to 3.8 min (12 faces) on 16 vCPUs (AMD EPYC), summing to 7.8 min.", "Our DFT code, r²SCAN relaxation in a fixed cell, 5 runs (cell with vacuum): from 55 s (24 atoms, 49 k-points, 5 steps) to 6.5 min (36 atoms, 28 k-points, 11 steps) on 16 vCPUs, summing to 12 min.", "Our DFT code, r²SCAN single point, 10 runs: from 10 s (12 atoms, 968 k-points) to 6.8 min (72 atoms, 36 k-points, cell with vacuum) on 16 vCPUs, summing to 21 min.", "Together these used 11 vCPU-hours.", "These runs were for 5 cuts of its faces together."]}}